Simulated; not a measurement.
{"formula": "Fe10O11", "space_group": "P-1", "property": "orbital make-up of the electronic states", "method": {"name": "r²SCAN+U (U = 2.5 eV on Fe), with Löwdin's projections of the states", "program": "our DFT code", "known_error": "In our tests on eleven compounds of Cr to Ni, VASP's U, which acts on other orbitals than our DFT code's, gave the d states 1 to 9 points more of the valence edge, in one made the lowest empty state another band's, and moved the d states' centre up by up to 0.4 eV and the anion's p down by up to 0.6 in the five where those were compared, while another choice of orbitals often changes a share by 10 to 60% of itself."}, "notes": ["Our DFT code projects the states on free atoms' orbitals, made orthogonal by Löwdin's method, and our own script averages over energy, so counts and shares are approximate.", "A shell's centre is the mean energy of the middle 80% of its filled states, over all its element's atoms, and its marks are the means around their 10% and 90% points. Its count includes its share of the bonds, so a formally empty shell has one too.", "What a shell has below the lowest energy that is counted, as in the 2s bands of N, O and F, is left out, so its count can be short.", "Energies are from the valence-band top, and states are counted down to −12 eV. A shell may have gaps between its marks, so its centre is a mean and needn't be a level. Weight in a distant band can pull a mark far out, and the centre too.", "The U lowers the filled states of the shell that it acts on and raises the empty ones, so these figures depend on its size.", "The shares of the highest filled and the lowest empty state are means over any states that are degenerate with them. Those within 0.3 eV can differ, since a flatter band nearby can outweigh that state.", "The rest of the states lies in shells that aren't named, such as most elements' outer s, or in no orbital, as between the atoms. Most metals' empty p shells aren't projected on, so their neighbours' counts and shares take in part of that weight.", "The remaining notes are on the crystal's structure and ground state.", "In our tests on oxides, the gap in r²SCAN with a U missed measured ones by 0.5 eV on average, and was about as often too wide as too narrow.", "r²SCAN+U can choose the wrong magnetic order, or give one to a crystal that really has none."], "caution": "The crystal's structure or ground state is in some doubt; see the notes after the results.", "values": {"filled_shells": {"Fe 3d": {"electrons_per_atom": 6.1, "centre_eV": -4.24, "lower_mark_eV": -7.6, "upper_mark_eV": -0.8}, "O 2p": {"electrons_per_atom": 5.2, "centre_eV": -4.4, "lower_mark_eV": -6.9, "upper_mark_eV": -1.7}}, "shares_within_0.3_eV_of_the_valence_band_top_percent": {"Fe 3d": 89, "O 2p": 10, "the rest": 1}, "shares_within_0.3_eV_of_the_conduction_band_bottom_percent": {"Fe 3d": 91, "O 2p": 7, "the rest": 1}, "shares_of_the_highest_filled_state_percent": {"Fe 3d": 89, "O 2p": 10, "the rest": 1}, "shares_of_the_lowest_empty_state_percent": {"Fe 3d": 91, "O 2p": 7, "the rest": 2}}, "structure": {"cell": {"a": 5.339, "b": 6.699, "c": 6.773, "alpha": 107.16, "beta": 99.28, "gamma": 104.33}, "sites": [["Fe", "2i", 0.0603, 0.6857, 0.9179], ["Fe", "2i", 0.1551, 0.0552, 0.7387], ["Fe", "2i", 0.2255, 0.402, 0.5641], ["Fe", "2i", 0.324, 0.7678, 0.3607], ["Fe", "2i", 0.4115, 0.1606, 0.1838], ["O", "1a", 0, 0, 0], ["O", "2i", 0.0809, 0.3748, 0.8282], ["O", "2i", 0.1752, 0.7235, 0.6535], ["O", "2i", 0.2567, 0.072, 0.4485], ["O", "2i", 0.3288, 0.447, 0.2904], ["O", "2i", 0.4409, 0.8397, 0.0965]], "relaxed_in": "r²SCAN+U (U = 2.5 eV on Fe)", "starting_structure": "a calculated one from the Materials Project"}, "ground_state": {"method": "r²SCAN+U", "program": "our DFT code", "energy_above_hull_meV_per_atom": 51, "magnetic_order": "antiferromagnetic"}, "notes_on_the_results": {"notes": ["The remaining notes are on the crystal's structure and ground state.", "Another structure of this formula, one from the Materials Project in space group P-1 too but with its atoms arranged differently, lies 9 meV per atom below the crystal.", "The lowest calculated mixture of competing phases rests on the fitted energy of Fe, with which that metal's compounds are usually off by 0.1 eV for each of its atoms, and seldom by over 0.3. Alloys and other metal-rich compounds of Fe are left out in r²SCAN+U, and one of them might lower the mixture.", "The electrons with a U may settle in several states, and this is the lowest that a search found in this cell."]}, "run_times": {"this_property": ["Our DFT code, r²SCAN+U single point with density of states (42 atoms, 72 k-points, 440-point k-mesh for the density of states, spin-polarised): 6.3 min on 16 vCPUs (AMD EPYC)."]}}